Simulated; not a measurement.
{"formula": "Ag2Cd3P10", "space_group": "R3m", "property": "point defect", "of": {"defect": "Se on P's site", "site": ["P", "9b", 0.1773, 0.8227, 0.2408]}, "method": {"name": "DD-RSH-CAM supercell at one k-point, with the atoms held where r²SCAN left them after a search in PBEsol, and corrected for its size", "program": "VASP 6.6.1, with our DFT code for the band gap and the permittivities, our DFT code for the step to the valence-band top, and pydefect 0.10.1 for the correction", "known_error": "Seventeen donors' levels were 0.19 eV from measured ones on average, but the six deeper than 0.1 eV were 0.4 off and the worst 1.7. Any check of this hybrid's levels against measurement, here or in the notes, used r²SCAN's step from the supercell's highest filled level to the valence-band top. None was repeated with the hybrid's own step, which is used here. That step is calculated in our DFT code, and is taken to be the same in VASP."}, "notes": ["Only the nearest neighbours are listed, so longer bonds may be left out.", "The remaining notes are on the crystal's structure and ground state.", "The gap in r²SCAN is typically 20 to 30% too narrow, by our tests."], "structure": {"cell": {"a": 7.642, "c": 18.471}, "sites": [["Ag", "3a", 0, 0, 0], ["Ag", "3a", 0, 0, 0.4004], ["Cd", "9b", 0.1288, 0.8712, 0.8713], ["P", "3a", 0, 0, 0.5343], ["P", "9b", 0.1598, 0.8402, 0.7293], ["P", "9b", 0.1773, 0.8227, 0.2408], ["P", "9b", 0.1782, 0.8218, 0.3592]], "relaxed_in": "r²SCAN", "starting_structure": "a guess, made by putting other elements into another crystal's structure, and relaxing or resizing it with learned potentials"}, "values": {"host_band_gap_eV": 1.47, "stable_charges": [1, -1], "further_charges_may_be_stable": true, "transition_levels": [{"charges": "+1/-1", "above_valence_band_eV": 1.2, "below_conduction_band_eV": 0.27}]}, "ground_state": {"method": "r²SCAN", "program": "our DFT code", "energy_above_hull_meV_per_atom": 0, "magnetic_order": "none"}, "notes_on_the_results": {"notes": ["Charges from +1 to −1 were calculated, in a supercell of 60 atoms whose images lie 10.8 Å apart. There, at one mean-value k-point, away from Γ, VASP relaxed 14 defect structures with PBEsol, and then, with r²SCAN, the best at each charge that the defect held. A relaxation stops, often at its first step in the second functional, once it is predicted to gain under 4 meV more in the first or 8 meV in the second, and that gain is counted. One that runs out of steps may have up to 50 meV left. The size correction (after Kumagai and Oba) uses a static permittivity of 12.7 to 12.9 by axis. Of three sites it is on the one that is lowest at a charge of +1, by 0.72 and 0.82 eV in PBEsol. Its other charges were started only there, and on another site its levels may differ. Of the four sites that P has, only three were calculated.", "VASP then ran DD-RSH-CAM on three of the defect's structures and on the perfect cell, with the atoms held. Those are the states that were stable in r²SCAN or might become so, and the hybrid hasn't tested any other charge. The valence-band top is the perfect cell's highest level, moved by DD-RSH-CAM's own step from its k-point to the true top, and the gap of 1.5 eV is DD-RSH-CAM's by our DFT code. The step from the perfect cell's highest filled level to the valence-band top is 0.26 eV, by two DD-RSH-CAM runs in our DFT code on r²SCAN's structures: the perfect supercell at its one k-point, and the crystal's own cell on a k-mesh. Having only one k-point shifts that level, usually downwards through the exact exchange, and counting the step from it cancels that error. DD-RSH-CAM's share of exact exchange falls from 100% at short range to 9% at long range, which is the inverse of the crystal's electronic permittivity, and is half way between at 0.4 Å.", "As the Fermi level rises through the gap, the defect's charge goes from +1 to −1. (+1/−1) lies 1.20 eV above the valence-band top and 0.27 eV below the conduction-band bottom. It takes more than one electron at once, but there the charge 0 lies 0.02 eV higher, so near that a negative U isn't shown.", "Counting from the valence-band top, the study from r²SCAN's energies, in HSE06's gap of 1.5 eV, has (+1/0) at 1.23 eV; (0/−1) at 1.32 eV. That puts (+1/0) 0.29 eV and (0/−1) 0.21 eV below HSE06's conduction-band bottom.", "At a charge of +1, it has 2 P at 2.32 Å, where P had 2 P at 2.19 Å and 2 Cd at 2.63 Å (of which 2 Cd are now 2.83 Å away). At a charge of −1, it has 1 P at 2.25 Å and 2 Cd at 2.72 Å, where P had 2 P at 2.19 Å and 2 Cd at 2.63 Å (of which 1 P is now 3.15 Å away), and lies 1.0 Å off the site."]}, "run_times": {"this_property": ["Our DFT code, r²SCAN DFPT permittivity and Born charges with their ground state (15 atoms, 4×4×4 k-mesh, further k-points of its own for the field's response): 2.1 min on 16 vCPUs (Intel Xeon).", "Our DFT code, RPA@r²SCAN dielectric matrix at one q-point with its ground state (15 atoms, 1 k-point, 1,299 empty bands, 150 eV screening cutoff): 19 s on 16 vCPUs (Intel Xeon).", "Our DFT code, DD-RSH-CAM single point (15 atoms, 4×4×4 k-mesh): 3.6 min on 16 vCPUs (Intel Xeon).", "Our DFT code, DD-RSH-CAM's screened stand-in single point with band energies (15 atoms, 4×4×4 k-mesh, bands at 1 k-point): 1.9 min on 16 vCPUs (Intel Xeon).", "Our DFT code, r²SCAN single point (15 atoms, 3×3×3 k-mesh): 4 s on 4 vCPUs (AMD EPYC).", "Our DFT code, HSE06 single point with band energies (15 atoms, 4×4×4 k-mesh, bands at 1 k-point): 99 s on 16 vCPUs (Intel Xeon).", "Our DFT code, r²SCAN single point with band energies (15 atoms, 4×4×4 k-mesh, bands at 4 k-points): 8 s on 4 vCPUs (AMD EPYC).", "Our DFT code, r²SCAN DFPT Γ-point phonons, permittivity and Born charges with their ground state (15 atoms, 4×4×4 k-mesh, further k-points of its own for the field's response): 64 s on 16 vCPUs (Intel Xeon).", "pydefect, finite-size charge corrections, 15 runs: 2 to 3 s each on 4 vCPUs, summing to 33 s.", "Our DFT code, DD-RSH-CAM single point of the perfect supercell for the step to the valence-band top (60 atoms, 1 k-point): 34 s on 16 vCPUs (Intel Xeon).", "Our DFT code, DD-RSH-CAM single point with band edges for the step to the valence-band top (15 atoms, 64 k-points): 59 s on 16 vCPUs (Intel Xeon).", "Its runs, timed or not, include those on the perfect crystal, and the semilocal search for the defect's structures."]}}